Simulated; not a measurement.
{"formula": "Ni2VS4", "space_group": "Imma", "property": "magnetic moments under pressure", "method": {"name": "r²SCAN, from cells of slightly less and more volume with the shape and atoms relaxed, at 0 K", "program": "dft", "known_error": "In our tests of r²SCAN on three strongly magnetic metals, the net moment's fall with pressure was within 12% of the measured one in two of them, but three times too small in YFe₂, and in 29 crystals whose d ln m/d ln V was 1 or more, another meta-GGA found no magnetic order in half, and typically differed by a factor of two in the rest."}, "notes": ["The remaining notes are on the crystal's structure and ground state.", "Without a U, r²SCAN can turn an insulating sulfide or selenide with moments into a metal, as r²SCAN did GaV₄S₈ in our tests, though most such metals had no gap in HSE06 either.", "r²SCAN can give a metal moments that are too large, or that the real one lacks, and can choose the wrong order."], "structure": {"cell": {"a": 6.628, "b": 6.942, "c": 9.7}, "sites": [["Ni", "4a", 0, 0, 0], ["Ni", "4e", 0, 0.25, 0.6278], ["V", "4c", 0.25, 0.25, 0.25], ["S", "8h", 0, 0.0068, 0.2417], ["S", "8i", 0.2371, 0.25, 0.0043]], "relaxed_in": "r²SCAN", "starting_structure": "a calculated one from the Alexandria database"}, "values": {"log_moment_slope_with_log_volume": 3.03, "hydrostatic_bulk_modulus_GPa": 84.1}, "ground_state": {"method": "r²SCAN", "program": "dft", "energy_above_hull_meV_per_atom": 19, "magnetic_order": "ferrimagnetic"}, "notes_on_the_results": {"notes": ["With 2% less and more volume (steps of 0.02 in ln V), and the shape and atoms relaxed, in the same magnetic order, the pressure changes by +1.75 and −1.61 GPa, which is a bulk modulus of 84.1 GPa. Each 1% of volume changes a by 0.39%, b by 0.27% and c by 0.34%.", "The integral of the spin density's size, which is 0.56 μB per atom, changes by −6.43% when squeezed and by +5.71% when stretched, so d ln m/d ln V is 3.03. The net moment changes by +0.058 and −0.053 μB per formula unit."]}, "run_times": {"this_property": ["r²SCAN relaxation in a fixed cell, 6 runs (14 atoms, 384 k-points, spin-polarised): from 31 s (1 step) to 1.9 min (4 steps) on 16 vCPUs (Intel Xeon), summing to 6.7 min."]}}